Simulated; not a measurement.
{"formula": "Li2Fe2Si4O11", "space_group": "P-1", "property": "Bader charges", "method": {"name": "r²SCAN+U (U = 2.5 eV on Fe), with Bader's analysis of the density", "program": "our DFT code", "known_error": "In our tests on over 100 crystals, our DFT code's and VASP's mean charges of an element differed by 0.01 e in the median, and by about 0.3 e at most, in perchlorates, where our DFT code's match a calculation with all the electrons."}, "notes": ["Sites are numbered by element in the order of the structure's list, and are given only where an element's atoms differ by 0.05 e or more.", "A Bader charge is not an oxidation state: in a salt it's usually smaller, and in an alloy it also counts how the atoms share the space.", "Our own script averages the atoms' charges, and gives any maximum of the density on a bond between two like atoms of a non-metal or metalloid to those atoms.", "The remaining notes are on the crystal's structure and ground state.", "In our tests on oxides, the gap in r²SCAN with a U missed measured ones by 0.5 eV on average, and was about as often too wide as too narrow.", "r²SCAN+U can choose the wrong magnetic order, or give one to a crystal that really has none."], "caution": "The crystal's structure or ground state is in some doubt; see the notes after the results.", "values": {"mean_charges_e": {"Li": 0.91, "Fe": 1.51, "Si": 3.33, "O": -1.65}, "charges_of_unlike_sites_e": {"O1": -1.58, "O2": -1.7, "O3": -1.7, "O4": -1.63, "O5": -1.61, "O6": -1.69, "O7": -1.63, "O8": -1.6, "O9": -1.58, "O10": -1.71, "O11": -1.7}, "mean_basin_volumes_Å3": {"Li": 3.4, "Fe": 9.9, "Si": 2.8, "O": 15.6}}, "structure": {"cell": {"a": 6.992, "b": 7.456, "c": 8.673, "alpha": 99.78, "beta": 101.13, "gamma": 103.85}, "sites": [["Li", "2i", 0.105, 0.2934, 0.1981], ["Li", "2i", 0.3719, 0.7593, 0.8434], ["Fe", "2i", 0.1262, 0.8835, 0.6027], ["Fe", "2i", 0.3818, 0.1236, 0.3906], ["Si", "2i", 0.0259, 0.7231, 0.2282], ["Si", "2i", 0.2578, 0.1111, 0.9671], ["Si", "2i", 0.2635, 0.4746, 0.5981], ["Si", "2i", 0.4618, 0.7269, 0.2311], ["O", "2i", 0.0832, 0.9104, 0.3708], ["O", "2i", 0.1009, 0.2423, 0.9375], ["O", "2i", 0.1054, 0.4589, 0.7197], ["O", "2i", 0.1758, 0.9054, 0.8451], ["O", "2i", 0.1796, 0.3114, 0.4352], ["O", "2i", 0.2159, 0.656, 0.1832], ["O", "2i", 0.3113, 0.1215, 0.1552], ["O", "2i", 0.3178, 0.6946, 0.5915], ["O", "2i", 0.4379, 0.086, 0.6264], ["O", "2i", 0.474, 0.2314, 0.9341], ["O", "2i", 0.4675, 0.4494, 0.7149]], "relaxed_in": "r²SCAN+U (U = 2.5 eV on Fe)", "starting_structure": "a calculated one from the Materials Project"}, "ground_state": {"method": "r²SCAN+U", "program": "our DFT code", "energy_above_hull_meV_per_atom": 5, "magnetic_order": "ferromagnetic", "kind_of_order_is_decided_in_this_method": false}, "notes_on_the_results": {"notes": ["The remaining notes are on the crystal's structure and ground state.", "Learned potentials relaxed some other structures of this formula and put them higher, and DFT didn't calculate them, so one may still be lower.", "The magnetic order is undecided, since the lowest states are too close to rank with confidence.", "The gap depends on the order: in r²SCAN+U and on the same k-points, another state, with opposed spins and no net moment, has a gap that is 0.10 eV wider."]}, "run_times": {"this_property": ["Our DFT code, r²SCAN+U single point with Bader charges (38 atoms, 120 k-points, spin-polarised): 4.0 min on 16 vCPUs (Intel Xeon)."]}}